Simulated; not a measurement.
{"material": "amorphous Al₁O₁.₂₉N₀.₁₄ on monolayer MoSe₂", "family": "amorphous insulators on monolayer channels", "design": {"channel": "MoSe2", "host": "Al", "guest": null, "share": 0.4, "nitrogen": 0.1}, "what": "one periodic stack of amorphous Al₁O₁.₂₉N₀.₁₄ and monolayer MoSe₂, with two interfaces", "formula": "Al61Mo12H8N9O82Se24", "method": "A stack is periodic, with one perfect trigonal prismatic sheet of 12 formula units between the two faces of a film of the insulator. The film was melted and quenched alone by the learned potential PET-MAD, with every mass set to 25 u, and four hydrogens on each face, which extra anions balance (two H₂O in an oxide). Restraints kept it within 21 Å, the anions apart, and each hydrogen on an anion near its face. That potential, with D3's dispersion, laid the sheet on the film and set the stack's height. Then r²SCAN+rVV10 relaxed its atoms for up to about eight steps at Γ, and r²SCAN at one other k-point lined up the sheet and the film's middle by the potentials at their atoms. The insulator's edges are medians over 6 cells of the glass alone, which PET-MAD quenched and r²SCAN relaxed. They are from PBE0 with 1/ε∞ of exact exchange, in one snapshot of PET-MAD's zero-point and 300 K vibrations. The sheet is cut from the 2H crystal, as r²SCAN+rVV10 relaxes that. Its edges are the free sheet's in HSE06, each moved as spin–orbit coupling moves r²SCAN's. The code is our DFT code, but for the crystal, the spin–orbit shifts and the glass's ε∞, which are VASP's.", "check_against_measurements": {"summary": "This method failed its check, against 20 barriers for holes by photoemission on MoS₂ and WS₂ of one or more layers. A change of insulator was 1.31 eV off (root mean square), where 0.5 was allowed and predicting no change gives 1.28. The values were 1.0 eV off, and the worst, one each of TiO₂ and ZnO, 2.5 eV. Three changes of channel on silica were 0.95 eV off, against 0.57. Six conduction edges by internal photoemission were from 0.4 eV too low to 1.4 eV too high. These figures are from before hydrogen was tethered to the anions in the melt. The channel's gap, which the barrier for electrons subtracts, is unchecked, as are the density, the permittivity and the bonds.", "properties": {}}, "caveats": ["The barriers rest on the dipoles of the film's faces, which the potential and the assumed amount of hydrogen set, and the standard errors leave that out. The potential feels no long-range field, and nothing keeps a film unpolarised. So a stack's barriers are for the film's middle, between faces whose own can differ by 2 eV. An insulator that is grown on a sheet may meet it quite differently, and its screening of the sheet's gap isn't included.", "A stack has a gap if r²SCAN gives it over 0.3 eV at its one k-point. The others are averaged in, and the mean is unsound if they are the majority.", "By our own rule, a cell is partly crystallised if its cations' strongest Bragg peak is over half a perfect crystal's. Glassy ones have 0.15 to 0.4 of it, and some lie between.", "The hybrid's gaps of these glasses can miss those of real films by about 2 eV either way. Silica's is 9.9 eV against a measured 8.9 (Afanas'ev and Stesmans, 2000).", "The quick quench leaves defects in some films, such as molecules of water, or silicon with under four anions."], "this_stack": {"electron_barrier_ev": 0.971, "hole_barrier_ev": 3.712, "r2scan_gap_at_one_k_point_ev": 1.997}, "mean_of_all_stacks": {"electron_barrier_ev": 1.577, "hole_barrier_ev": 3.103, "percent_with_a_gap": 100.0}, "partly_crystallised": false, "strongest_bragg_peak_of_the_cations": 0.306, "closest_pair_across_without_hydrogen": {"atoms": "Se–O", "angstrom": 2.99}, "hydrogens_on_no_anion": 0, "oxygens_with_two_or_more_hydrogens": 0, "quench_ps": 14.4, "structure_from_learned_potential": {"lattice_angstrom": [[11.46, 0.0, 0.0], [-5.73, 9.924, 0.0], [0.0, 0.0, 26.549]], "sites_fractional": [["Mo", 0.17, 0.6894, 0.0565], ["Se", 0.8339, 0.3535, 0.9956], ["Se", 0.8371, 0.3568, 0.1201], ["Mo", 0.3346, 0.0205, 0.0586], ["Se", 0.0006, 0.6887, 0.9953], ["Se", 0.0024, 0.6879, 0.1186], ["Mo", 0.1673, 0.1871, 0.0581], ["Se", 0.8343, 0.8545, 0.9957], ["Se", 0.8335, 0.8543, 0.1211], ["Mo", 0.3359, 0.5214, 0.0572], ["Se", 0.0011, 0.1871, 0.9957], ["Se", 0.0015, 0.1893, 0.1202], ["Mo", 0.5022, 0.8548, 0.0582], ["Se", 0.1692, 0.5212, 0.9943], ["Se", 0.1705, 0.5243, 0.1182], ["Mo", 0.5014, 0.3536, 0.0583], ["Se", 0.1659, 0.0196, 0.997], ["Se", 0.1675, 0.0215, 0.1209], ["Mo", 0.6685, 0.6884, 0.0583], ["Se", 0.3349, 0.3527, 0.9951], ["Se", 0.3341, 0.3544, 0.1199], ["Mo", 0.8344, 0.0204, 0.0586], ["Se", 0.5029, 0.6885, 0.9953], ["Se", 0.5009, 0.6868, 0.1203], ["Mo", 0.6687, 0.1871, 0.0592], ["Se", 0.3369, 0.8566, 0.9951], ["Se", 0.3344, 0.8534, 0.1204], ["Mo", 0.8342, 0.521, 0.0574], ["Se", 0.5029, 0.1876, 0.997], ["Se", 0.5011, 0.1874, 0.1212], ["Mo", 0.9997, 0.8549, 0.0586], ["Se", 0.6668, 0.5206, 0.9956], ["Se", 0.6682, 0.521, 0.1204], ["Mo", 0.0024, 0.3556, 0.0575], ["Se", 0.669, 0.0218, 0.9963], ["Se", 0.6679, 0.0199, 0.1213], ["O", 0.2748, 0.4229, 0.7578], ["O", 0.8546, 0.4744, 0.5815], ["Al", 0.2004, 0.329, 0.4454], ["O", 0.6605, 0.3178, 0.3114], ["O", 0.8858, 0.5264, 0.6851], ["O", 0.0612, 0.4727, 0.512], ["Al", 0.1394, 0.7676, 0.3818], ["Al", 0.4861, 0.5451, 0.4968], ["Al", 0.7975, 0.0298, 0.3517], ["Al", 0.6716, 0.1864, 0.275], ["O", 0.6319, 0.6726, 0.7478], ["O", 0.7959, 0.6234, 0.2956], ["O", 0.1177, 0.9888, 0.5523], ["Al", 0.4734, 0.2961, 0.5564], ["O", 0.0935, 0.7212, 0.5497], ["O", 0.257, 0.4743, 0.8483], ["O", 0.5196, 0.0709, 0.2493], ["O", 0.8965, 0.7264, 0.796], ["O", 0.7083, 0.4954, 0.3849], ["Al", 0.1596, 0.5951, 0.3215], ["Al", 0.8452, 0.8193, 0.8358], ["O", 0.5828, 0.2327, 0.5807], ["O", 0.8943, 0.8781, 0.6968], ["O", 0.8057, 0.2523, 0.5136], ["Al", 0.7664, 0.3918, 0.7228], ["O", 0.1672, 0.2815, 0.6696], ["O", 0.4323, 0.7387, 0.6959], ["O", 0.0982, 0.4017, 0.2168], ["Al", 0.5622, 0.6184, 0.8121], ["Al", 0.4089, 0.0141, 0.4227], ["Al", 0.2915, 0.3597, 0.8203], ["O", 0.2698, 0.4387, 0.3933], ["O", 0.2387, 0.9099, 0.8244], ["Al", 0.7599, 0.2912, 0.5693], ["Al", 0.6584, 0.8497, 0.5544], ["N", 0.5165, 0.4979, 0.3279], ["O", 0.6325, 0.4278, 0.7339], ["O", 0.8898, 0.7465, 0.5067], ["O", 0.4289, 0.2186, 0.5005], ["Al", 0.9711, 0.5577, 0.5293], ["O", 0.5301, 0.7026, 0.5966], ["O", 0.4599, 0.6943, 0.7958], ["Al", 0.9634, 0.6883, 0.2737], ["O", 0.3187, 0.2414, 0.5908], ["O", 0.5131, 0.6879, 0.3948], ["Al", 0.1534, 0.0457, 0.4044], ["Al", 0.493, 0.3145, 0.773], ["O", 0.5302, 0.4761, 0.5516], ["Al", 0.5542, 0.5642, 0.6092], ["O", 0.9465, 0.8225, 0.2484], ["O", 0.309, 0.7048, 0.5285], ["O", 0.9462, 0.7599, 0.6124], ["O", 0.787, 0.9111, 0.6045], ["O", 0.9736, 0.7041, 0.4076], ["Al", 0.2829, 0.5675, 0.7932], ["O", 0.8842, 0.4733, 0.7761], ["O", 0.2939, 0.7404, 0.6291], ["Al", 0.8621, 0.0062, 0.7291], ["O", 0.8075, 0.2699, 0.2353], ["O", 0.3199, 0.0918, 0.9051], ["Al", 0.8718, 0.0939, 0.5799], ["Al", 0.4616, 0.8214, 0.4991], ["O", 0.259, 0.4855, 0.5947], ["Al", 0.4428, 0.2767, 0.4407], ["Al", 0.7091, 0.0975, 0.6767], ["Al", 0.8517, 0.5844, 0.6296], ["Al", 0.609, 0.5538, 0.7014], ["O", 0.5352, 0.0004, 0.6513], ["O", 0.3619, 0.2419, 0.7256], ["O", 0.2294, 0.0191, 0.655], ["Al", 0.8581, 0.5193, 0.4135], ["Al", 0.0749, 0.1355, 0.3063], ["Al", 0.0111, 0.8219, 0.5515], ["Al", 0.6616, 0.4684, 0.3191], ["Al", 0.2387, 0.4297, 0.2479], ["O", 0.019, 0.0665, 0.2462], ["O", 0.3324, 0.9288, 0.7255], ["O", 0.3957, 0.4915, 0.2228], ["Al", 0.648, 0.8085, 0.4323], ["O", 0.8813, 0.9332, 0.7863], ["Al", 0.9029, 0.788, 0.4441], ["Al", 0.5593, 0.7802, 0.7405], ["Al", 0.5989, 0.573, 0.3926], ["O", 0.8183, 0.0029, 0.5203], ["O", 0.4522, 0.9044, 0.4475], ["Al", 0.0308, 0.2713, 0.7065], ["Al", 0.0615, 0.0699, 0.7998], ["O", 0.0683, 0.7404, 0.7316], ["O", 0.9703, 0.1757, 0.3455], ["Al", 0.3799, 0.6317, 0.638], ["Al", 0.3185, 0.0809, 0.8401], ["O", 0.098, 0.7182, 0.3136], ["O", 0.2989, 0.4541, 0.4945], ["N", 0.5695, 0.7392, 0.4956], ["Al", 0.1955, 0.3007, 0.6038], ["O", 0.4646, 0.1775, 0.8059], ["O", 0.9971, 0.9588, 0.862], ["O", 0.1256, 0.9942, 0.7544], ["O", 0.0096, 0.4378, 0.3071], ["O", 0.0459, 0.4271, 0.7112], ["Al", 0.0333, 0.5649, 0.7306], ["Al", 0.2233, 0.5244, 0.5334], ["Al", 0.3174, 0.3631, 0.7034], ["O", 0.1259, 0.0456, 0.342], ["O", 0.5558, 0.9324, 0.5498], ["Al", 0.9072, 0.0601, 0.4628], ["Al", 0.2494, 0.0575, 0.593], ["N", 0.2141, 0.6629, 0.3862], ["O", 0.872, 0.499, 0.4771], ["Al", 0.831, 0.806, 0.6383], ["O", 0.7652, 0.9827, 0.4189], ["Al", 0.9098, 0.2926, 0.3459], ["O", 0.7525, 0.15, 0.6046], ["N", 0.4449, 0.5029, 0.6664], ["N", 0.7286, 0.1418, 0.3355], ["Al", 0.2751, 0.0577, 0.7158], ["N", 0.5097, 0.186, 0.405], ["O", 0.2138, 0.2993, 0.2932], ["O", 0.8091, 0.9003, 0.3253], ["O", 0.4746, 0.4364, 0.8114], ["N", 0.8601, 0.3584, 0.4006], ["Al", 0.3429, 0.6208, 0.3789], ["Al", 0.2183, 0.8151, 0.7725], ["O", 0.2309, 0.9376, 0.4092], ["O", 0.7399, 0.7253, 0.4191], ["O", 0.7112, 0.2308, 0.7077], ["Al", 0.9831, 0.833, 0.7412], ["O", 0.2235, 0.1843, 0.8269], ["Al", 0.9199, 0.3486, 0.468], ["O", 0.6861, 0.7101, 0.8549], ["N", 0.3155, 0.5711, 0.3059], ["Al", 0.2607, 0.7937, 0.5715], ["Al", 0.39, 0.8644, 0.677], ["Al", 0.7873, 0.7835, 0.2806], ["O", 0.9969, 0.9721, 0.4402], ["O", 0.0193, 0.2429, 0.4561], ["N", 0.711, 0.6165, 0.6436], ["O", 0.9696, 0.5705, 0.2297], ["O", 0.6381, 0.7303, 0.2512], ["Al", 0.6705, 0.2438, 0.3734], ["Al", 0.5342, 0.0502, 0.5877], ["Al", 0.9622, 0.4056, 0.2407], ["O", 0.0393, 0.2122, 0.5771], ["O", 0.0125, 0.164, 0.7589], ["Al", 0.3307, 0.4159, 0.335], ["O", 0.3516, 0.9743, 0.5748], ["O", 0.1924, 0.6458, 0.7728], ["O", 0.5074, 0.4602, 0.4442], ["O", 0.2588, 0.2142, 0.4287], ["O", 0.6822, 0.9475, 0.7253], ["Al", 0.4894, 0.6005, 0.2709], ["O", 0.8822, 0.1281, 0.6799], ["H", 0.9986, 0.923, 0.2418], ["H", 0.0136, 0.1169, 0.2182], ["H", 0.5206, 0.0266, 0.2188], ["H", 0.9716, 0.5954, 0.1943], ["H", 0.0577, 0.9657, 0.8887], ["H", 0.3285, 0.0206, 0.9204], ["H", 0.8956, 0.4169, 0.8002], ["H", 0.8924, 0.6403, 0.7998]]}, "structure_after_r2scan": {"lattice_angstrom": [[11.46, 0.0, 0.0], [-5.73, 9.924, 0.0], [0.0, 0.0, 26.549]], "sites_fractional": [["Mo", 0.1049, 0.7019, 0.0572], ["Se", 0.7705, 0.3671, 0.9957], ["Se", 0.7724, 0.3695, 0.121], ["Mo", 0.2728, 0.0358, 0.0586], ["Se", 0.9373, 0.7023, 0.9952], ["Se", 0.9382, 0.7006, 0.1201], ["Mo", 0.1048, 0.2016, 0.0581], ["Se", 0.7717, 0.8682, 0.996], ["Se", 0.772, 0.8684, 0.1217], ["Mo", 0.2723, 0.5347, 0.0581], ["Se", 0.9379, 0.201, 0.9955], ["Se", 0.9389, 0.202, 0.1209], ["Mo", 0.4391, 0.8674, 0.0586], ["Se", 0.1054, 0.5344, 0.995], ["Se", 0.1058, 0.5368, 0.1193], ["Mo", 0.439, 0.3685, 0.059], ["Se", 0.1046, 0.0345, 0.9964], ["Se", 0.1055, 0.0355, 0.121], ["Mo", 0.6055, 0.7015, 0.0589], ["Se", 0.2726, 0.3678, 0.9955], ["Se", 0.271, 0.3674, 0.1206], ["Mo", 0.7722, 0.0348, 0.0587], ["Se", 0.4396, 0.7015, 0.9958], ["Se", 0.4382, 0.7005, 0.1215], ["Mo", 0.6053, 0.2017, 0.0592], ["Se", 0.2736, 0.8688, 0.9962], ["Se", 0.2711, 0.8672, 0.1208], ["Mo", 0.7709, 0.5345, 0.0578], ["Se", 0.4406, 0.2033, 0.9968], ["Se", 0.4385, 0.2018, 0.122], ["Mo", 0.9379, 0.8685, 0.0587], ["Se", 0.6041, 0.5348, 0.9958], ["Se", 0.6059, 0.535, 0.1215], ["Mo", 0.9383, 0.3681, 0.058], ["Se", 0.6053, 0.0352, 0.9963], ["Se", 0.6055, 0.0341, 0.1213], ["O", 0.2899, 0.4202, 0.7576], ["O", 0.8711, 0.4692, 0.5815], ["Al", 0.2168, 0.3272, 0.4444], ["O", 0.6808, 0.3195, 0.3108], ["O", 0.8977, 0.5188, 0.6854], ["O", 0.0767, 0.4682, 0.5122], ["Al", 0.1552, 0.7658, 0.3809], ["Al", 0.5026, 0.5427, 0.4963], ["Al", 0.814, 0.0297, 0.352], ["Al", 0.6914, 0.1872, 0.2744], ["O", 0.647, 0.6675, 0.7479], ["O", 0.8125, 0.6248, 0.295], ["O", 0.1339, 0.984, 0.5506], ["Al", 0.4895, 0.2933, 0.5556], ["O", 0.1086, 0.7171, 0.5493], ["O", 0.2692, 0.4722, 0.8477], ["O", 0.5362, 0.0692, 0.2522], ["O", 0.9148, 0.7232, 0.8001], ["O", 0.726, 0.4951, 0.3843], ["Al", 0.1782, 0.5952, 0.3203], ["Al", 0.862, 0.819, 0.8378], ["O", 0.5982, 0.2288, 0.5803], ["O", 0.9093, 0.8728, 0.6961], ["O", 0.82, 0.2486, 0.5125], ["Al", 0.7792, 0.3851, 0.7237], ["O", 0.1821, 0.276, 0.6698], ["O", 0.4484, 0.735, 0.6955], ["O", 0.1198, 0.4098, 0.2157], ["Al", 0.5776, 0.6161, 0.8129], ["Al", 0.4251, 0.012, 0.4215], ["Al", 0.3049, 0.3579, 0.8205], ["O", 0.2865, 0.4375, 0.3927], ["O", 0.2575, 0.9051, 0.8226], ["Al", 0.7754, 0.2864, 0.5686], ["Al", 0.6724, 0.8446, 0.5543], ["N", 0.5335, 0.4965, 0.3276], ["O", 0.6445, 0.4197, 0.7353], ["O", 0.904, 0.7444, 0.5063], ["O", 0.4443, 0.2156, 0.4999], ["Al", 0.9871, 0.5532, 0.5292], ["O", 0.5448, 0.6969, 0.5969], ["O", 0.475, 0.6909, 0.7953], ["Al", 0.9794, 0.6897, 0.2725], ["O", 0.3344, 0.2379, 0.5899], ["O", 0.5299, 0.6864, 0.3944], ["Al", 0.1689, 0.044, 0.4038], ["Al", 0.5055, 0.3085, 0.7757], ["O", 0.5459, 0.473, 0.5513], ["Al", 0.5689, 0.5587, 0.6095], ["O", 0.9628, 0.825, 0.2487], ["O", 0.3241, 0.7004, 0.5282], ["O", 0.9599, 0.754, 0.6117], ["O", 0.8004, 0.9048, 0.6046], ["O", 0.9903, 0.7025, 0.4075], ["Al", 0.2978, 0.5652, 0.7927], ["O", 0.8987, 0.4666, 0.7764], ["O", 0.3088, 0.7349, 0.6286], ["Al", 0.8768, 0.0002, 0.728], ["O", 0.8271, 0.2705, 0.2345], ["O", 0.2814, 0.0658, 0.9038], ["Al", 0.8866, 0.0881, 0.5804], ["Al", 0.4767, 0.8182, 0.4988], ["O", 0.2741, 0.4803, 0.5947], ["Al", 0.4594, 0.2745, 0.44], ["Al", 0.7235, 0.0921, 0.6767], ["Al", 0.8668, 0.5787, 0.6296], ["Al", 0.6232, 0.5468, 0.7021], ["O", 0.5503, 0.9961, 0.6513], ["O", 0.3764, 0.2355, 0.7269], ["O", 0.2377, 0.0191, 0.6541], ["Al", 0.8748, 0.5179, 0.4132], ["Al", 0.0904, 0.1358, 0.3065], ["Al", 0.0256, 0.8174, 0.5509], ["Al", 0.6793, 0.4687, 0.3184], ["Al", 0.2571, 0.4291, 0.2467], ["O", 0.0225, 0.0673, 0.2476], ["O", 0.3424, 0.9236, 0.7231], ["O", 0.4145, 0.4868, 0.2231], ["Al", 0.6646, 0.8068, 0.4319], ["O", 0.8976, 0.9232, 0.7844], ["Al", 0.9193, 0.7867, 0.4436], ["Al", 0.5746, 0.7754, 0.7403], ["Al", 0.6156, 0.5716, 0.3921], ["O", 0.834, 0.9989, 0.5206], ["O", 0.4683, 0.9041, 0.4479], ["Al", 0.0438, 0.2657, 0.7057], ["Al", 0.0751, 0.0674, 0.7997], ["O", 0.0768, 0.7343, 0.7322], ["O", 0.9873, 0.1756, 0.3465], ["Al", 0.3949, 0.6257, 0.6382], ["Al", 0.3262, 0.0726, 0.8413], ["O", 0.1113, 0.7146, 0.313], ["O", 0.3155, 0.4513, 0.494], ["N", 0.5849, 0.7366, 0.4953], ["Al", 0.2108, 0.2956, 0.604], ["O", 0.4794, 0.1779, 0.8124], ["O", 0.0109, 0.965, 0.8618], ["O", 0.1391, 0.9896, 0.7547], ["O", 0.0278, 0.4378, 0.3063], ["O", 0.0597, 0.4218, 0.7103], ["Al", 0.0457, 0.5589, 0.7304], ["Al", 0.2391, 0.5198, 0.5333], ["Al", 0.3317, 0.3574, 0.704], ["O", 0.1399, 0.0434, 0.3415], ["O", 0.5699, 0.9274, 0.5502], ["Al", 0.9233, 0.0586, 0.4631], ["Al", 0.2637, 0.0537, 0.5919], ["N", 0.2331, 0.664, 0.3845], ["O", 0.8889, 0.4974, 0.4769], ["Al", 0.8453, 0.7995, 0.6381], ["O", 0.7809, 0.9815, 0.4194], ["Al", 0.9273, 0.2928, 0.3453], ["O", 0.7664, 0.1449, 0.604], ["N", 0.4597, 0.4973, 0.6669], ["N", 0.7466, 0.1422, 0.3353], ["Al", 0.2845, 0.0521, 0.7147], ["N", 0.5255, 0.1841, 0.4038], ["O", 0.2291, 0.298, 0.2927], ["O", 0.8226, 0.8976, 0.3267], ["O", 0.4884, 0.4344, 0.812], ["N", 0.8774, 0.3582, 0.4001], ["Al", 0.3602, 0.6202, 0.3777], ["Al", 0.2304, 0.8095, 0.7707], ["O", 0.247, 0.9363, 0.4084], ["O", 0.7559, 0.7232, 0.4193], ["O", 0.7258, 0.2242, 0.7086], ["Al", 0.9925, 0.8285, 0.7439], ["O", 0.2375, 0.1834, 0.8249], ["Al", 0.9349, 0.3462, 0.4672], ["O", 0.7011, 0.7111, 0.8552], ["N", 0.3329, 0.569, 0.3053], ["Al", 0.2758, 0.7893, 0.5712], ["Al", 0.4048, 0.8591, 0.6764], ["Al", 0.8032, 0.7844, 0.2808], ["O", 0.0131, 0.9706, 0.4401], ["O", 0.0361, 0.241, 0.4559], ["N", 0.7256, 0.6099, 0.6441], ["O", 0.9811, 0.5697, 0.2288], ["O", 0.6542, 0.7313, 0.2514], ["Al", 0.6874, 0.2439, 0.3726], ["Al", 0.5501, 0.0464, 0.5877], ["Al", 0.9809, 0.4078, 0.2397], ["O", 0.054, 0.207, 0.5778], ["O", 0.0223, 0.1574, 0.7582], ["Al", 0.3476, 0.4145, 0.3341], ["O", 0.3663, 0.97, 0.5757], ["O", 0.2071, 0.6417, 0.7707], ["O", 0.5248, 0.4583, 0.4439], ["O", 0.2752, 0.2123, 0.4281], ["O", 0.6975, 0.9426, 0.7251], ["Al", 0.5068, 0.5993, 0.2702], ["O", 0.8964, 0.1219, 0.6785], ["H", 0.0138, 0.9237, 0.241], ["H", 0.0123, 0.1185, 0.2211], ["H", 0.5255, 0.0335, 0.2188], ["H", 0.9614, 0.5829, 0.1942], ["H", 0.0753, 0.9833, 0.8889], ["H", 0.2801, 0.9925, 0.9221], ["H", 0.9087, 0.4121, 0.8017], ["H", 0.9106, 0.6374, 0.8042]]}, "definitions": "The barrier for holes is the channel's valence edge less the insulator's, and that for electrons is the insulator's conduction edge less the channel's. By our own rule, the glass's valence edge passes over one filled level for every 20 anions, which in oxides usually puts it 0.2 to 0.7 eV under the highest, and with nitrogen can put it further. Its conduction edge passes over up to as many empty levels that are spread over fewer than ten atoms.", "run_times": ["r²SCAN and HSE06 on the channel in our DFT code, 2 runs (3 to 12 atoms): 10 to 58 s each on 16 vCPUs (AMD EPYC).", "melt, quench and vibrations of the glass with PET-MAD, 6 runs (124 atoms): 1,336 to 3,092 s each on 4 vCPUs (AMD EPYC, Intel Xeon).", "r²SCAN relaxation of the glass in our DFT code, 6 runs (124 atoms): 96 to 401 s each on 16 vCPUs (AMD EPYC, Intel Xeon).", "levels of the glass in our DFT code, once with HSE06 and twice with dielectric-dependent PBE0, 6 runs (124 atoms): 102 to 258 s each on 16 vCPUs (AMD EPYC, Intel Xeon).", "melt and quench of the film with PET-MAD, 16 runs (160 atoms): 1,714 to 3,637 s each on 4 vCPUs (AMD EPYC).", "relaxation of the sheet on the film with PET-MAD and D3, 16 runs (196 atoms): 605 to 812 s each on 4 vCPUs (AMD EPYC).", "r²SCAN+rVV10 relaxation of the stack in our DFT code, 16 runs (196 atoms): 85 to 133 s each on 16 vCPUs (AMD EPYC, Intel Xeon)."]}